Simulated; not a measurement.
{"formula": "CuHg2AlSe4", "space_group": "I-4", "property": "point defect", "of": {"defect": "Hg vacancy", "site": ["Hg", "2c", 0, 0.5, 0.25]}, "method": {"name": "HSE06 supercell at one k-point, with the atoms held where r²SCAN+rVV10 left them after a search in PBEsol, and corrected for its size", "program": "VASP 6.6.1, with our DFT code for the band gap and the permittivities, our DFT code for the step to the valence-band top, and pydefect 0.10.1 for the correction", "known_error": "This sort of defect wasn't checked systematically, but donors' levels deeper than 0.1 eV were 0.3 eV from measured ones on average, and anion vacancies' 0.5 eV. Any check of this hybrid's levels against measurement, here or in the notes, used r²SCAN's step from the supercell's highest filled level to the valence-band top. None was repeated with the hybrid's own step, which is used here. That step is calculated in our DFT code, and is taken to be the same in VASP."}, "notes": ["Charges from +2 to −2 were calculated, in a supercell of 48 atoms whose images lie 10.9 Å apart. There, at one mean-value k-point, away from Γ, VASP relaxed 14 defect structures with PBEsol, and then, with r²SCAN+rVV10, the best at each charge that the defect held. A relaxation stops, often at its first step in the second functional, once it is predicted to gain under 4 meV more in the first or 8 meV in the second, and that gain is counted. One that runs out of steps may have up to 50 meV left. The size correction (after Kumagai and Oba) uses a static permittivity of 16.1 to 18.8 by axis, from our DFT code's perturbation theory with r²SCAN. That functional gives this crystal a direct gap of only 0.18 eV, so the permittivity is a rough one, from a coarse k-mesh that avoids the points of high symmetry. Of two sites it is on the one that is lowest at a charge of −2, by 0.08 eV in PBEsol. Its other charges were started only there, and on another site its levels may differ.", "At a charge of 0 or above, the vacancy's holes can bond the anions around it in many ways. So further starting structures brought those anions together, or moved one towards the empty site. The most promising new structures, if any, were also relaxed in r²SCAN+rVV10, and count where it finds them clearly lower. A still lower one isn't ruled out.", "The remaining notes are on the crystal's structure and ground state.", "r²SCAN+rVV10 puts Cu's and Ag's filled d levels too high, so such a compound's gap is typically 0.6 to 1.1 eV too narrow, and can close."], "caution": "Some of these results are doubtful; see the notes after them.", "values": {"host_band_gap_eV": 0.87, "stable_charges": [0, -1, -2], "further_charges_may_be_stable": true, "transition_levels": [{"charges": "0/-1", "above_valence_band_eV": null, "below_conduction_band_eV": null}, {"charges": "-1/-2", "above_valence_band_eV": null, "below_conduction_band_eV": null}]}, "structure": {"cell": {"a": 5.887, "c": 11.466}, "sites": [["Cu", "2a", 0, 0, 0], ["Hg", "2b", 0, 0, 0.5], ["Hg", "2c", 0, 0.5, 0.25], ["Al", "2d", 0, 0.5, 0.75], ["Se", "8g", 0.21, 0.2506, 0.8758]], "relaxed_in": "r²SCAN+rVV10", "starting_structure": "a calculated one from the Alexandria database"}, "ground_state": {"method": "r²SCAN+rVV10", "program": "our DFT code", "energy_above_hull_meV_per_atom": 7, "magnetic_order": "none"}, "notes_on_the_results": {"notes": ["VASP then ran HSE06 on two of the defect's structures and on the perfect cell, with the atoms held. Those are the states that were stable in r²SCAN or might become so, and the hybrid hasn't tested any other charge. The valence-band top is the perfect cell's highest level, moved by HSE06's own step from its k-point to the true top, and the gap of 0.9 eV is HSE06's by our DFT code. These values leave out spin–orbit coupling, which narrows the ground state's gap by 0.05 eV. The step from the perfect cell's highest filled level to the valence-band top is 0.14 eV, by two HSE06 runs in our DFT code on r²SCAN+rVV10's structures: the perfect supercell at its one k-point, and the crystal's own cell on a k-mesh. Having only one k-point shifts that level, usually downwards through the exact exchange, and counting the step from it cancels that error.", "A carrier is widely spread in the hybrid. In so small a cell its exchange with itself and the size correction then make its level too deep, so that isn't settled. In our tests such acceptors came out 0.15 to 0.35 eV deeper than measured.", "As the Fermi level rises through the gap, the defect's charge goes from 0 to −1, then −2. (0/−1) isn't settled: at a charge of 0, a further hole may well be held like the one before it, but this method can't show by how much. It isn't known whether the defect can turn positive.", "At a charge of −2, its 4 nearest Se (at first 2.68 Å away) move about 0.25 Å inwards. At a charge of −1, with one unpaired electron, its 4 nearest Se (at first 2.68 Å away) move about 0.25 Å inwards.", "At a charge of −1 a carrier has a wide orbital, which in so small a cell gains up to 0.11 eV too much by exchange with itself, so it may be bound that much less.", "Separate calculations, on this crystal or similar ones, suggest that, at a charge of +1, 0 or −1, the vacancy may have a lower structure than this search found, in which an atom of another element has left its own site for the empty one. So the values that this is estimated to change most aren't given, and others may be off by some tenths of an eV. The other values and notes are for the structures that were found, which may persist behind a barrier that wasn't calculated."]}, "run_times": {"this_property": ["Our DFT code, r²SCAN single point, 2 runs (8 atoms): 8 s (4×4×4 k-mesh) and 17 s (200 k-points) on 4 vCPUs (AMD EPYC).", "Our DFT code, r²SCAN single point with band energies, 4 runs (8 atoms): from 13 s (128 k-points, bands at 3 k-points) to 29 s (128 k-points, bands at 97 k-points) on 4 vCPUs (AMD EPYC), summing to 69 s.", "Our DFT code, HSE06 single point with band energies, 2 runs (8 atoms, 75 k-points): 59 s (bands at 1 k-point) and 81 s (bands at 3 k-points) on 16 vCPUs (AMD EPYC).", "Our DFT code, HSE06 single point (8 atoms, 75 k-points): 58 s on 16 vCPUs (AMD EPYC).", "Our DFT code, r²SCAN DFPT permittivity and Born charges with their ground state (8 atoms, 4×4×4 k-mesh): 3.1 min on 16 vCPUs (AMD EPYC).", "Our DFT code, r²SCAN DFPT Γ-point phonons with their ground state (8 atoms, 4×4×4 k-mesh): 12 min on 16 vCPUs (AMD EPYC).", "pydefect, finite-size charge corrections, 12 runs: 2 to 3 s each on 4 vCPUs, summing to 26 s.", "Our DFT code, HSE06 single point of the perfect supercell for the step to the valence-band top (48 atoms, 1 k-point): 29 s on 16 vCPUs (Intel Xeon).", "Our DFT code, HSE06 single point with band edges for the step to the valence-band top (8 atoms, 125 k-points): 34 s on 16 vCPUs (Intel Xeon).", "Its runs, timed or not, include those on the perfect crystal, and the semilocal search for the defect's structures."]}}